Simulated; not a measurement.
{"material": "amorphous In₆₀Sn₂₄Si₁₆ oxide", "family": "amorphous oxide semiconductors", "design": {"base": "In", "second": "Sn", "second_percent": 24, "third": "Si", "third_percent": 16, "fourth": null, "fourth_percent": 0}, "nominal_atomic_percent": {"In": 22.22, "O": 62.96, "Si": 5.93, "Sn": 8.89}, "method": "The learned potential PET-MAD-S 1.6 cooled 6 melts of about 99 atoms (starting temperature 3400 to 4200 K) at 76 to 250 K/ps, with its pressure corrected to DFT's, to 45% of their starting temperature, and then to 300 K in a few ps. r²SCAN+rVV10 then relaxed each glass's atoms and volume at 0 K. Springs kept the hot anions from pairing. So fast a quench leaves more disorder than a real glass has, and the composition may really crystallise or unmix. VASP then calculated the cells in r²SCAN+rVV10 at one k-point, without spin. A cell counts as relaxed if no force is over 0.15 eV/Å. A learned potential proposes how the ions follow a strain or a field, and directions in which it slides are pinned. That can leave one cell's modulus a fifth too high. The moduli are Voigt's averages, an upper bound. Neighbours are counted within 1.32 times the cation's usual distance to its three nearest anions, and their means are over the cations. The mean bond length averages each kind of bond's median. The formation energy is from the elements' crystals and molecules, whose runs had their own cutoff and k-meshes, with no correction. The electrons' responses are plain r²SCAN's. ε∞ is from our DFT code, by perturbation theory on a 3×3×3 mesh, with the cells as VASP had relaxed them. The ions' part of κ is VASP's, with Born charges from a finite field at one k-point. The spectrum is VASP's, of independent electrons on a 3×3×3 mesh, with the empty bands raised by HSE06's shift. Tauc's line is fitted where α is 30,000 to 200,000 per cm, and no gap is given where it ends well below the cells' lowest transitions. The index is at 633 nm, from our DFT code's ε∞, with that spectrum's dispersion.", "check_against_measurements": {"summary": "Against measurements on dense films and bulk glasses of oxides and oxynitrides, this method's mean error, and its root-mean-square error in a change, were: density 1% low and 5% (45 cases); Young's modulus 18% low and 21% (29 cases); index 1% high and 3% (34 cases); dielectric constant κ 3% low and 37% (76 cases); Tauc gap 13% low and 23% (31 cases, and 1 with no value). Over amorphous materials of all sorts, they were 1% high and 2% for 50 bond lengths, and 1% high and 13% for 53 coordination numbers. No formation energy or thermal conductivity was compared. Those cases had ε∞ from VASP's finite field at one k-point, so the index and κ with our DFT code's ε∞ haven't been compared with measurements.", "properties": {"density": {"bar": "met", "least_change_taken_as_resolved": "12%"}, "Young's modulus": {"bar": "missed, with an error in a change of 21% (23% among films), against a bar of 11% and 64% for predicting no change", "least_change_taken_as_resolved": "26%"}, "refractive index": {"bar": "missed, with an error in a change of 4.1% among films, against a bar of 3.5% and 19% for predicting no change", "least_change_taken_as_resolved": "7%"}, "dielectric constant κ": {"bar": "missed, with an error in a change of 37% (45% among films), against a bar of 15% and 90% for predicting no change", "least_change_taken_as_resolved": "57%"}, "mean bond length": {"bar": "missed, with an error in a change of 2.7% among films, against a bar of 2% and 22% for predicting no change", "least_change_taken_as_resolved": "4%"}, "mean coordination number": {"bar": "missed, with an error in a change of 13% (15% among films), against a bar of 10% and 69% for predicting no change", "least_change_taken_as_resolved": "17%"}}}, "density_g_per_cm3": {"mean": 6.099, "standard_error": 0.038, "cells": 6}, "youngs_modulus_gpa": {"mean": 101.174, "standard_error": 5.372, "cells": 6}, "refractive_index": {"mean": 2.037, "standard_error": 0.003, "cells": 4}, "static_dielectric_constant": {"mean": 13.053, "standard_error": 0.389, "cells": 4}, "mean_coordination": {"mean": 5.405, "standard_error": 0.026, "cells": 6}, "mean_bond_length_angstrom": {"mean": 2.07, "standard_error": 0.003, "cells": 6}, "formation_energy_ev_per_atom": {"mean": -1.969, "standard_error": 0.011, "cells": 6}, "reuss_lower_bound_on_youngs_modulus_gpa": 88.533, "neighbours": {"In": {"O": {"number": 5.606, "median_distance_angstrom": 2.157}}, "O": {"In": {"number": 1.979, "median_distance_angstrom": 2.157}, "Si": {"number": 0.382, "median_distance_angstrom": 1.64}, "Sn": {"number": 0.818, "median_distance_angstrom": 2.062}}, "Si": {"O": {"number": 4.086, "median_distance_angstrom": 1.64}}, "Sn": {"O": {"number": 5.774, "median_distance_angstrom": 2.062}}}, "notes_on_the_results": {"remarks": ["1 of the 6 melts showed Bragg peaks at first, and ended amorphous only when cooled again, faster.", "HSE06's highest filled and lowest empty levels at Γ, which may be a defect's, lie 2.66, 2.44, 2.52, 2.68 eV apart in the cells. It puts the six levels on each side of the gap 1.12 eV further apart, on average, than r²SCAN does.", "No Tauc gap is given, since the fitted line ends below the cells' lowest transitions.", "The cells' own indices are 2.041, 2.033, 2.030, 2.044, and those cells' mean density is 6.081 g/cm³."]}, "run_times": ["r²SCAN response to a field in our DFT code, 4 runs (97 to 100 atoms): 25 to 32 s each on one H100."]}